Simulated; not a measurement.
{"formula": "KNa2O(OH)", "space_group": "I4mm", "property": "band gap", "method": {"name": "HSE06, without phonons or spin–orbit coupling, but for the values that name the coupling", "program": "dft", "known_error": "In our tests on 150 semiconductors to which it gave 1 to 4 eV, HSE06 missed the measured gap by 0.3 eV on average, and was up to about 1 eV too narrow in ionic ones."}, "notes": ["HSE06's band edges were sought on its k-mesh, at points where the ground state's bands lie at or near their edges, and where its own levels pointed to a narrower gap. So a place that symmetry doesn't fix is usually taken from those bands, and is only rough.", "Coordinates of k are in the reciprocal axes of the conventional cell."], "values": {"band_gap_eV": 3.84, "gap_type": "indirect", "valence_top_at": "near k = (0.33, 0, 1)", "conduction_bottom_at": "Γ", "least_direct_gap_eV": 3.89, "least_direct_gap_at": "Γ", "band_gap_with_spin_orbit_eV": 3.84}, "structure": {"cell": {"a": 3.901, "c": 10.448}, "sites": [["K", "2a", 0, 0, 0], ["Na", "4b", 0, 0.5, 0.2416], ["O", "2a", 0, 0, 0.364], ["O", "2a", 0, 0, 0.6302], ["H", "2a", 0, 0, 0.4601]], "relaxed_in": "r²SCAN", "starting_structure": "a calculated one, made by putting other elements into a structure from the Materials Project or the Crystallography Open Database and relaxing it with the learned potential PET-OMat"}, "ground_state": {"method": "r²SCAN", "program": "dft", "energy_above_hull_meV_per_atom": 41, "band_gap_eV": 2.96, "magnetic_order": "none"}, "notes_on_the_results": {"notes": ["Spin–orbit coupling doesn't change the gap in r²SCAN on this structure, and so is taken not to change HSE06's."]}, "run_times": {"this_property": ["HSE06 single point with band energies, 2 runs (6 atoms, 147 k-points): 10 s (bands at 1 k-point) and 15 s (bands at 5 k-points) on 16 vCPUs.", "r²SCAN+SOC single point with band energies (6 atoms, 128 k-points, with a search for the band edges over many further k-points): 11 s on 16 vCPUs (Intel Xeon).", "Together these used 9.6 vCPU-minutes.", "Of these, the runs added for a study of the band edges with spin–orbit coupling (methods run: r²SCAN+SOC) used 2.9 vCPU-minutes.", "A calculation may also rest on runs that weren't added for it."]}}